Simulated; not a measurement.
{"formula": "CH4MoN2O4", "space_group": "P2/c", "property": "refractive index and optical absorption", "method": {"name": "r²SCAN+rVV10 by independent particles, moved to HSE06's gap, without excitons, local fields, phonons or spin–orbit coupling", "program": "dft", "known_error": "In our tests on 54 crystals with direct gaps over 1.2 eV, it missed the refractive index measured below the gap by 3% on average, while Abbe numbers were about a quarter too high, and absorption near the edge was often only half the measured."}, "notes": ["Local fields would lower the index and the absorption most for light polarised perpendicular to its chains.", "The onsets share the error of HSE06's gap. In our tests on 35 oxides of early transition metals to which it gave over 4 eV, HSE06's gap was always wider than the measured one, mostly an edge of absorption, by 1.0 eV on average.", "Coordinates of k are in the reciprocal axes of the conventional cell.", "The remaining notes are on the crystal's structure and ground state.", "The gap in r²SCAN+rVV10 is typically 20 to 30% too narrow, by our tests."], "structure": {"cell": {"a": 7.481, "b": 7.325, "c": 12.967, "beta": 91.51}, "sites": [["Mo", "2e", 0, 0.02, 0.25], ["Mo", "4g", 0.3292, 0.2542, 0.6602], ["C", "2f", 0.5, 0.1356, 0.25], ["C", "4g", 0.1742, 0.3098, 0.8997], ["O", "2f", 0.5, 0.6244, 0.25], ["O", "2f", 0.5, 0.9604, 0.25], ["O", "4g", 0.1274, 0.162, 0.3261], ["O", "4g", 0.1625, 0.0595, 0.6479], ["O", "4g", 0.1682, 0.2279, 0.8124], ["O", "4g", 0.205, 0.4433, 0.6263], ["O", "4g", 0.4473, 0.2077, 0.5526], ["N", "4g", 0.1439, 0.2181, 0.9862], ["N", "4g", 0.2111, 0.4874, 0.905], ["N", "4g", 0.4688, 0.2268, 0.1627], ["H", "4g", 0.1498, 0.0806, 0.9859], ["H", "4g", 0.1555, 0.2826, 0.0549], ["H", "4g", 0.2049, 0.4507, 0.4747], ["H", "4g", 0.1886, 0.4329, 0.3424], ["H", "4g", 0.4868, 0.1642, 0.0941], ["H", "4g", 0.4818, 0.3641, 0.1637]], "relaxed_in": "r²SCAN+rVV10", "starting_structure": "a measured one from the Crystallography Open Database"}, "values": {"refractive_index_at_long_wavelengths": 1.89, "electronic_permittivity": 3.57, "refractive_index_at_589_nm": 1.94, "refractive_index_at_589_nm_by_polarisation": {"along a": 1.88, "along c": 1.96, "along b": 1.97}, "birefringence_at_long_wavelengths": 0.086, "birefringence_at_589_nm": 0.091, "abbe_number": 26, "onset_of_direct_absorption_at_1_per_μm_eV": 4.42, "onset_above_band_gap_eV": 0.18, "onset_of_direct_absorption_at_10_per_μm_eV": 5.07, "direct_absorption_at_589_nm_per_μm": 0, "efficiency_of_an_ideal_solar_cell_0.5_μm_thick_by_direct_absorption_percent": 0.0}, "ground_state": {"method": "r²SCAN+rVV10", "program": "dft", "energy_above_hull_meV_per_atom": 21, "magnetic_order": "none"}, "notes_on_the_results": {"notes": ["Every transition is moved up by 1.03 eV, which makes the least direct gap 4.36 eV, as in HSE06. The band gap in HSE06 is 4.24 eV, and without phonons nothing is absorbed between the two.", "The transition across r²SCAN+rVV10's least direct gap, at a point near k = (0.26, 0.5, −0.13), is weak: its Kane energy 2|p|²/m is 0.02 eV, as a mean over polarisations. That is summed over the 2 transitions within about 0.03 eV of the lowest. The first transition at that point whose mean Kane energy is 1 eV or more lies 1.00 eV higher.", "Some polarisation reaches 1 per μm at 4.39 eV, and at 4.89 eV all of them do, a spread of 0.50 eV. The first polarisation lies along b and the last at 12° from a, 90° apart.", "Up to 11 eV, the mean ε₂, smoothed by 0.1 eV, has peaks of 4.9 at 6.0 eV, 4.1 at 7.7 eV, 4.1 at 9.1 eV and 3.6 at 10.4 eV."]}, "run_times": {"this_property": ["HSE06 single point with band energies (72 atoms, 8 k-points, bands at 5 k-points): 28 s on 32 vCPUs (AMD EPYC).", "r²SCAN+rVV10 single point with independent-particle optics (72 atoms, 36 k-points, 18-point k-mesh for the optics, 371 bands, k·p interpolation between the k-points): 70 s on 16 vCPUs (AMD EPYC).", "r²SCAN+rVV10 single point with independent-particle optics (72 atoms, 36 k-points, 1 k-point for the optics, 131 empty bands): 53 s on 16 vCPUs (AMD EPYC).", "Together these used 48 vCPU-minutes."]}}